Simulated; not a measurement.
{"formula": "NaGd2CuS4", "space_group": "Cmcm", "property": "altermagnetism and spin splitting", "method": {"name": "r²SCAN", "program": "dft", "known_error": "Its classing of a given order agreed with a second analysis for all 137 antiferromagnets in our tests, so it is as sure as the calculated order and structure."}, "notes": ["The remaining notes are on the crystal's structure and ground state.", "The gap in r²SCAN is typically 20 to 30% too narrow, by our tests.", "r²SCAN can choose the wrong magnetic order, or give one to a crystal that really has none."], "structure": {"cell": {"a": 3.936, "b": 13.148, "c": 13.721}, "sites": [["Na", "4c", 0, 0.1105, 0.25], ["Gd", "8f", 0, 0.3653, 0.0649], ["Cu", "4c", 0, 0.8411, 0.25], ["S", "4a", 0, 0, 0], ["S", "4c", 0, 0.4412, 0.25], ["S", "8f", 0, 0.2686, 0.6171]], "relaxed_in": "r²SCAN", "starting_structure": "a calculated one, made by putting other elements into a structure from the Materials Project or the Crystallography Open Database and relaxing it with the learned potential PET-OMat"}, "values": {"is_altermagnet": false, "largest_spin_moment_within_a_sphere_μB": 6.96, "best_other_order_less_best_altermagnet_meV_per_magnetic_atom": -2.9}, "ground_state": {"method": "r²SCAN", "program": "dft", "energy_above_hull_meV_per_atom": 9, "magnetic_order": "antiferromagnetic"}, "notes_on_the_results": {"notes": ["In the calculated order, spins are parallel out to 3.94 Å, and opposed in all of the Gd–Gd pairs at 3.96 Å and in all at 4.03 Å. The real crystal's pattern can be another.", "It isn't an altermagnet, since an inversion takes one spin's atoms to the other's, which makes the two spins' bands the same at every k-point. Of the orders that were searched, the best altermagnet lies 2.9 meV per Gd higher. That compares the best order of each sort on the structure and k-points of the search's rougher runs, and so leaves out what each gains by relaxing."]}}